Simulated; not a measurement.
{"formula": "Gd3Au3Bi4", "space_group": "I-43d", "property": "orbital make-up of the electronic states", "method": {"name": "r²SCAN+rVV10, with Löwdin's projections of the states", "program": "our DFT code", "known_error": "In our tests on 61 crystals, our DFT code and VASP agreed within 0.05 eV on a centre and 1 point on a share nine times in ten, but another choice of orbitals often changes a share by 10 to 60% of itself, and typically moves a centre by 0.1 eV, or by 0.3 for an early metal's d and 0.7 for a metal's p."}, "notes": ["Our DFT code projects the states on free atoms' orbitals, made orthogonal by Löwdin's method, and our own script averages over energy, so counts and shares are approximate.", "A shell's centre is the mean energy of the middle 80% of its filled states, over all its element's atoms, and its marks are the means around their 10% and 90% points. Its count includes its share of the bonds, so a formally empty shell has one too.", "r²SCAN puts Gd's filled 4f states about 3 eV too high, and its empty ones too low.", "Energies are from the valence-band top, and states are counted down to −12 eV, or −17 for Gd 5d, Bi 6s and Bi 6p. A shell may have gaps between its marks, so its centre is a mean and needn't be a level. Weight in a distant band can pull a mark far out, and the centre too.", "The shares of the highest filled and the lowest empty state are means over any states that are degenerate with them. Those within 0.3 eV can differ, since a flatter band nearby can outweigh that state.", "The rest of the states lies in shells that aren't named, such as most elements' outer s, or in no orbital, as between the atoms. Most metals' empty p shells aren't projected on, so their neighbours' counts and shares take in part of that weight.", "The d shell of Gd is wide enough to take in part of the neighbours' states, so its weight in the filled states can be too high.", "The remaining notes are on the crystal's structure and ground state.", "The ground state's band edges weren't searched for again with spin–orbit coupling, so its gap with that may be too wide. The ground state's two gaps alone don't show whether spin–orbit coupling has inverted the bands.", "Without spin–orbit coupling, the gap in r²SCAN+rVV10 of a compound of Pb, Bi or Po can be far wider than the real one, as it is in PbTe and Bi₂Te₃.", "With spin–orbit coupling a gap in r²SCAN+rVV10 is usually too narrow, unless the bands are inverted, so it needn't be nearer the real one than the gap without.", "r²SCAN+rVV10 can choose the wrong magnetic order, or give one to a crystal that really has none."], "structure": {"cell": {"a": 10.1}, "sites": [["Gd", "12a", 0.375, 0, 0.25], ["Au", "12b", 0.875, 0, 0.25], ["Bi", "16c", 0.0901, 0.0901, 0.0901]], "relaxed_in": "r²SCAN+rVV10", "starting_structure": "a calculated one from the Open Quantum Materials Database"}, "values": {"filled_shells": {"Gd 5d": {"electrons_per_atom": 2.1, "centre_eV": -2.46, "lower_mark_eV": null, "upper_mark_eV": -0.4}, "Gd 4f": {"electrons_per_atom": 7.1, "centre_eV": -5.75, "lower_mark_eV": -5.8, "upper_mark_eV": -5.6}, "Au 5d": {"electrons_per_atom": 9.6, "centre_eV": -5.06, "lower_mark_eV": -5.8, "upper_mark_eV": -3.9}, "Bi 6s": {"electrons_per_atom": 1.7, "centre_eV": -10.92, "lower_mark_eV": -11.9, "upper_mark_eV": -5.8}, "Bi 6p": {"electrons_per_atom": 3.6, "centre_eV": -2.61, "lower_mark_eV": -5.8, "upper_mark_eV": -0.5}}, "shares_within_0.3_eV_of_the_valence_band_top_percent": {"Bi 6p": 53, "Gd 5d": 29, "Au 5d": 5, "Gd 4f": 3, "Bi 6s": 1, "the rest": 9}, "shares_within_0.3_eV_of_the_conduction_band_bottom_percent": {"Gd 5d": 35, "Bi 6p": 20, "Gd 4f": 12, "Bi 6s": 7, "Au 5d": 5, "the rest": 22}, "shares_of_the_highest_filled_state_percent": {"Bi 6p": 54, "Gd 5d": 30, "Gd 4f": 4, "Au 5d": 4, "Bi 6s": 1, "the rest": 9}, "shares_of_the_lowest_empty_state_percent": {"Gd 5d": 33, "Bi 6p": 17, "Bi 6s": 9, "Gd 4f": 6, "Au 5d": 6, "the rest": 28}}, "ground_state": {"method": "r²SCAN+rVV10", "program": "our DFT code", "energy_above_hull_meV_per_atom": 0, "magnetic_order": "antiferromagnetic"}, "notes_on_the_results": {"notes": ["Part of Gd 5d lies far down, among the s bands, which pull its lower mark down to −7.9 eV, so that isn't given as a value.", "These states are calculated without spin–orbit coupling, which would split Au 5d, Bi 6p and Gd 4f, and could mix or swap the make-up of the band edges."]}, "run_times": {"this_property": ["Our DFT code, r²SCAN+rVV10 single point with density of states (40 atoms, 3×3×3 k-mesh, 6×6×6 k-mesh for the density of states, spin-polarised): 22 min on 16 vCPUs (AMD EPYC)."]}}